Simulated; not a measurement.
{"formula": "Cs3GeS3", "space_group": "C2/m", "property": "band gap under pressure", "method": {"name": "r²SCAN+rVV10, from cells of slightly less and more volume with the shape and atoms relaxed, at 0 K", "program": "dft", "known_error": "In our tests of r²SCAN on nine mostly stiff crystals without moments, the gap's dE/d ln V was on average 1.0 eV from the measured one and its dE/dP 7 meV per GPa, though a soft crystal's error per GPa can be many times that."}, "notes": ["The remaining notes are on the crystal's structure and ground state.", "The gap in r²SCAN+rVV10 is typically 20 to 30% too narrow, by our tests."], "values": {"gap_slope_with_pressure_meV_per_GPa": 53.4, "gap_slope_with_log_volume_eV": -1.13, "least_direct_gap_slope_with_log_volume_eV": -1.21, "hydrostatic_bulk_modulus_GPa": 21.2}, "structure": {"cell": {"a": 9.297, "b": 13.326, "c": 8.602, "beta": 115.08}, "sites": [["Cs", "4e", 0.25, 0.25, 0], ["Cs", "4h", 0, 0.1711, 0.5], ["Cs", "4i", 0.2721, 0, 0.3145], ["Ge", "4i", 0.3881, 0, 0.8507], ["S", "4i", 0.1509, 0, 0.8603], ["S", "8j", 0.0919, 0.363, 0.2893]], "relaxed_in": "r²SCAN+rVV10", "starting_structure": "a guess, made by putting other elements into another crystal's structure, and relaxing or resizing it with learned potentials"}, "ground_state": {"method": "r²SCAN+rVV10", "program": "dft", "energy_above_hull_meV_per_atom": 0, "band_gap_eV": 2.49, "magnetic_order": "none"}, "notes_on_the_results": {"notes": ["With 2% less and more volume (steps of 0.02 in ln V), and the shape and atoms relaxed, the pressure changes by +0.44 and −0.40 GPa, which is a bulk modulus of 21.2 GPa. Each 1% of volume changes a by 0.35%, b by 0.37% and c by 0.38%, and the angles too.", "The r²SCAN+rVV10 gap changes by +22 meV when squeezed and by −23 meV when stretched, so dE/d ln V is −1.13 eV and dE/dP is 53.4 meV per GPa.", "The least direct gap changes by +24 meV when squeezed and by −25 meV when stretched, so its dE/d ln V is −1.21 eV and its dE/dP is 57.1 meV per GPa."]}, "run_times": {"this_property": ["r²SCAN+rVV10 relaxation in a fixed cell, 7 runs (14 atoms, 84 k-points): from 12 s to 38 s (both of those: 5 steps) on 16 vCPUs, summing to 2.5 min.", "r²SCAN+rVV10 single point with band energies, 3 runs (14 atoms, 3×3×3 k-mesh): from 12 s (bands at 40 k-points) to 41 s (bands at 55 k-points) on 16 vCPUs (Intel Xeon), summing to 89 s.", "Together these used 64 vCPU-minutes."]}}